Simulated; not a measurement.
{"formula": "PdRh2Te4", "space_group": "C2/m", "property": "optical response and colour of a metal", "method": {"name": "r²SCAN", "program": "dft", "known_error": "In our tests on 21 metals, its reflectance near 633 nm missed the measured one by 4 percentage points in the median, but by 19 to 28 in copper, TiN and AuAl₂, and in an earlier test by 38 in VN."}, "notes": ["The spectrum is that of independent particles, without local fields or spin–orbit coupling. The free electrons' damping isn't calculated, but taken as 0.1 eV. The transitions between bands are smeared by 0.1 eV, and their lifetimes, which would smooth peaks and dips, are left out.", "A reflectance is a flat surface's at normal incidence, and the colour is that of its mirror reflection in daylight. They and ε are means over polarisations. The film is free-standing and has that mean ε, and the sunlight is AM1.5G. The sphere is far smaller than the wavelength, and a value for a range is a mean over photon energy.", "The lowest plasmon is taken as the first energy at which ε₁ rises through zero with an ε₂ under 2, or under 5 if that zero is sharp. The strongest peak of energy loss can lie far higher. Over 8 eV ε₁ often grazes zero, so the plasmon can be many eV wide, and another zero could have counted. Its energy hasn't been tested against measurement."], "values": {"unscreened_plasma_energy_of_free_electrons_eV": 3.68, "least_unscreened_plasma_energy_over_polarisations_eV": 2.85, "polarisation_of_plasmon_and_onset": "in the direction in which the crystal conducts best", "lowest_plasmon_eV": 18.75, "interband_onset_eV": null, "reflectance_percent": {"450 nm": 49, "550 nm": 56, "633 nm": 61, "650 nm": 61}, "permittivity_at_633_nm": {"ε1": -6.3, "ε2": 21}, "interband_ε2": {"0.5 eV": 42, "0.75 eV": 33, "1 eV": 29, "1.25 eV": 31, "1.5 eV": 28, "2 eV": 20, "3 eV": 10, "5 eV": 6.5}, "plasmonic_quality_−ε1/ε2_at_633_nm": 0.29, "colour_CIELAB": {"L*": 79, "a*": 3, "b*": 8, "C*": 8}, "sunlight_absorbed_by_an_opaque_piece_percent": 43, "daylight_through_a_10_nm_film_percent": 29, "width_of_hyperbolic_range_eV": 0.0, "absorption_of_a_small_sphere_in_water_um2_per_um3": {"400 to 700 nm": 20, "700 to 1350 nm": 4.9}, "mean_interband_ε2_from_800_to_2500_nm": 31}, "structure": {"cell": {"a": 13.266, "b": 4.054, "c": 6.912, "beta": 119.99}, "sites": [["Pd", "2a", 0, 0, 0], ["Rh", "4i", 0.2588, 0, 0.2719], ["Te", "4i", 0.1279, 0, 0.4655], ["Te", "4i", 0.3613, 0, 0.0205]], "relaxed_in": "r²SCAN", "starting_structure": "a calculated one from the Alexandria database"}, "ground_state": {"method": "r²SCAN", "program": "dft", "energy_above_hull_meV_per_atom": 19, "magnetic_order": "none"}, "notes_on_the_results": {"notes": ["The free electrons' plasma energy is 3.68 eV (4.1 at 8° from a, 4.0 along b and 2.9 nearly perpendicular to the ab plane). The plasmon is given for light polarised in the direction in which the crystal conducts best. That polarisation's ε₁ first rises through zero at 3.32 eV, but with an ε₂ of 6.9 that is too damped to count as a plasmon. The lowest zero that is sharp, or has little loss, is the plasmon at 18.75 eV.", "For light polarised in the direction in which the crystal conducts best, the ε₂ of the transitions between bands is already over 1 at 0.3 eV, the lowest energy that is looked at, so no onset is given. A clear window, in which it stays under 1 just above the plasmon, is looked for only where the plasmon lies under 5 eV.", "At 633 nm, depending on the polarisation, the reflectance runs from 59 to 62%, a contrast of 3 points.", "The absorption of a small sphere of it in water has no strong, clear peak between 0.5 and 5 eV, but rises to 64 μm² per μm³ by 5 eV. The sphere's plasmon needs ε₁ near −3.5 and a small ε₂.", "From 3.17 eV to 6.42 eV, ε₁ is negative for one polarisation and positive for another, and that is the widest of several such stretches. But to count as hyperbolic it has to be larger in size than ε₂ in both, and no such range is 0.05 eV wide. Within that stretch it comes nearest at 3.55 eV, where ε is −2.9 + 8.8i along b and 2.1 + 6.5i nearly perpendicular to the bc plane."]}, "run_times": {"this_property": ["r²SCAN single point with independent-particle optics (7 atoms, 384 k-points, 120 bands, k·p interpolation between the k-points): 2.1 min on 4 vCPUs (AMD EPYC)."]}}